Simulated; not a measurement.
{"series": "Ions by the loss of NMe2 from MMe(NMe2)3, in the gas", "what_changes": "the central atom, M", "about": "These values are gathered from the members' own records, and the series may have further members that aren't given here. A pair of members is compared in the methods that have both. The methods disagree on it if two put it in opposite orders, each by more than any stated margin, and it's otherwise too close to tell if one is within that margin. Signs are counted likewise. A percentage is null where the mean size is within the margin. Agreement between methods doesn't show that they're right.", "quantities": [{"quantity": "the threshold at 0 K of dissociative attachment, with the electron on what is lost, in eV", "methods_and_checks": ["A threshold is the least energy that an electron has to bring for the parts at rest, with no barrier or resonance calculated, and a negative one means that the step gives out energy. Single points in PySCF, in a triple-zeta basis with diffuse functions (quadruple zeta for CCSD(T)), on ωB97X-D3(BJ) structures, with a shared spin–orbit shift and, unless the value is vertical, zero-point energy. A member may never have been made. Each ion has the lowest form that any start reached. Other isomers weren't searched for, and may lie lower. Thresholds of attachment aren't checked against measurements."], "members": [{"member": "e⁻ + SiMe(NMe2)3 → SiMe(NMe2)2 + NMe2⁻", "ωB97M-V": 3.81, "PBE0-D3(BJ)": 3.55, "r²SCAN-D4": 3.39, "B2GP-PLYP-D3(BJ)": 3.71}, {"member": "e⁻ + SnMe(NMe2)3 → SnMe(NMe2)2 + NMe2⁻", "ωB97M-V": 2.08, "PBE0-D3(BJ)": 1.94, "r²SCAN-D4": 1.69, "B2GP-PLYP-D3(BJ)": 2.08}], "agreement": {"margin": 0.05, "all methods": {"on_each_member's_sign": {"agree": 2, "disagree": 0}, "on_each_pair's_order": {"agree": 1, "disagree": 0}}, "PBE0-D3(BJ) against ωB97M-V": {"on_each_member's_sign": {"agree": 2, "disagree": 0}, "on_each_pair's_order": {"agree": 1, "disagree": 0}, "mean_difference": -0.2, "mean_absolute_difference_as_percent_of_the_mean_size": 6.8, "mean_absolute_difference_in_changes_between_members_as_percent_of_their_mean_size": 6.9}, "r²SCAN-D4 against ωB97M-V": {"on_each_member's_sign": {"agree": 2, "disagree": 0}, "on_each_pair's_order": {"agree": 1, "disagree": 0}, "mean_difference": -0.405, "mean_absolute_difference_as_percent_of_the_mean_size": 13.8, "mean_absolute_difference_in_changes_between_members_as_percent_of_their_mean_size": 1.7}, "B2GP-PLYP-D3(BJ) against ωB97M-V": {"on_each_member's_sign": {"agree": 2, "disagree": 0}, "on_each_pair's_order": {"agree": 1, "disagree": 0}, "mean_difference": -0.05, "mean_absolute_difference_as_percent_of_the_mean_size": 1.7, "mean_absolute_difference_in_changes_between_members_as_percent_of_their_mean_size": 5.8}}}, {"quantity": "the threshold at 0 K of dissociative ionisation, in eV", "methods_and_checks": ["A threshold is the least energy that an electron has to bring for the parts at rest, with no barrier or resonance calculated, and a negative one means that the step gives out energy. Single points in PySCF, in a triple-zeta basis with diffuse functions (quadruple zeta for CCSD(T)), on ωB97X-D3(BJ) structures, with a shared spin–orbit shift and, unless the value is vertical, zero-point energy. A member may never have been made. Each ion has the lowest form that any start reached. Other isomers weren't searched for, and may lie lower. The check that follows covers only the members that are marked as within it. On 16 measured thresholds of dissociative ionisation (of halomethanes, three hydrides and three carbonyls), ωB97M-V is off by a mean of 0.25 eV (2.1%), which passes the limit of 3% that was set beforehand, as do its trends."], "members": [{"member": "e⁻ + SiMe(NMe2)3 → SiMe(NMe2)2⁺ + NMe2 + 2 e⁻", "ωB97M-V": 9.28, "PBE0-D3(BJ)": 9.15, "r²SCAN-D4": 9.01, "B2GP-PLYP-D3(BJ)": 9.21}, {"member": "e⁻ + SnMe(NMe2)3 → SnMe(NMe2)2⁺ + NMe2 + 2 e⁻", "ωB97M-V": 8.61, "PBE0-D3(BJ)": 8.42, "r²SCAN-D4": 8.3, "B2GP-PLYP-D3(BJ)": 8.53}], "agreement": {"margin": 0.05, "all methods": {"on_each_member's_sign": {"agree": 2, "disagree": 0}, "on_each_pair's_order": {"agree": 1, "disagree": 0}}, "PBE0-D3(BJ) against ωB97M-V": {"on_each_member's_sign": {"agree": 2, "disagree": 0}, "on_each_pair's_order": {"agree": 1, "disagree": 0}, "mean_difference": -0.16, "mean_absolute_difference_as_percent_of_the_mean_size": 1.8, "mean_absolute_difference_in_changes_between_members_as_percent_of_their_mean_size": 9.0}, "r²SCAN-D4 against ωB97M-V": {"on_each_member's_sign": {"agree": 2, "disagree": 0}, "on_each_pair's_order": {"agree": 1, "disagree": 0}, "mean_difference": -0.29, "mean_absolute_difference_as_percent_of_the_mean_size": 3.2, "mean_absolute_difference_in_changes_between_members_as_percent_of_their_mean_size": 6.0}, "B2GP-PLYP-D3(BJ) against ωB97M-V": {"on_each_member's_sign": {"agree": 2, "disagree": 0}, "on_each_pair's_order": {"agree": 1, "disagree": 0}, "mean_difference": -0.075, "mean_absolute_difference_as_percent_of_the_mean_size": 0.8, "mean_absolute_difference_in_changes_between_members_as_percent_of_their_mean_size": 1.5}}}, {"quantity": "the threshold at 0 K of dissociative attachment, with the electron on what remains, in eV", "methods_and_checks": ["A threshold is the least energy that an electron has to bring for the parts at rest, with no barrier or resonance calculated, and a negative one means that the step gives out energy. Single points in PySCF, in a triple-zeta basis with diffuse functions (quadruple zeta for CCSD(T)), on ωB97X-D3(BJ) structures, with a shared spin–orbit shift and, unless the value is vertical, zero-point energy. A member may never have been made. Each ion has the lowest form that any start reached. Other isomers weren't searched for, and may lie lower. Thresholds of attachment aren't checked against measurements."], "members": [{"member": "e⁻ + SiMe(NMe2)3 → SiMe(NMe2)2⁻ + NMe2", "ωB97M-V": 3.25, "PBE0-D3(BJ)": 3.16, "r²SCAN-D4": 3.01, "B2GP-PLYP-D3(BJ)": 3.33}, {"member": "e⁻ + SnMe(NMe2)3 → SnMe(NMe2)2⁻ + NMe2", "ωB97M-V": 0.55, "PBE0-D3(BJ)": 0.5, "r²SCAN-D4": 0.28, "B2GP-PLYP-D3(BJ)": 0.61}], "agreement": {"margin": 0.05, "all methods": {"on_each_member's_sign": {"agree": 2, "disagree": 0}, "on_each_pair's_order": {"agree": 1, "disagree": 0}}, "PBE0-D3(BJ) against ωB97M-V": {"on_each_member's_sign": {"agree": 2, "disagree": 0}, "on_each_pair's_order": {"agree": 1, "disagree": 0}, "mean_difference": -0.07, "mean_absolute_difference_as_percent_of_the_mean_size": 3.7, "mean_absolute_difference_in_changes_between_members_as_percent_of_their_mean_size": 1.5}, "r²SCAN-D4 against ωB97M-V": {"on_each_member's_sign": {"agree": 2, "disagree": 0}, "on_each_pair's_order": {"agree": 1, "disagree": 0}, "mean_difference": -0.255, "mean_absolute_difference_as_percent_of_the_mean_size": 13.4, "mean_absolute_difference_in_changes_between_members_as_percent_of_their_mean_size": 1.1}, "B2GP-PLYP-D3(BJ) against ωB97M-V": {"on_each_member's_sign": {"agree": 2, "disagree": 0}, "on_each_pair's_order": {"agree": 1, "disagree": 0}, "mean_difference": 0.07, "mean_absolute_difference_as_percent_of_the_mean_size": 3.7, "mean_absolute_difference_in_changes_between_members_as_percent_of_their_mean_size": 0.7}}}]}